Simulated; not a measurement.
{"formula": "BiZrTaO6", "space_group": "P-31c", "property": "lattice thermal conductivity", "of": {"temperature_K": 300}, "method": {"name": "the phonons' Boltzmann equation with three-phonon, four-phonon and isotope scattering, and wave-like tunnelling between branches, on forces from r²SCAN", "program": "The DFT code, phono3py 4.13 and FourPhonon 1.3, with our own scripts for the force constants", "known_error": "In our test of r²SCAN near 300 K on 7 crystals with such strongly damped phonons, it was typically a factor of 1.4 from the measured value, and mostly too low."}, "notes": ["The crystal is taken as perfectly ordered, and any mixing of its elements on one kind of site, as in a solid solution, would usually lower the conductivity, and greatly if their masses differ widely.", "The conductivity is a mean over directions, for the perfect lattice as it is at 0 K, whether or not that survives to this temperature.", "The force constants were fitted to the forces in 78 randomly displaced supercells, with Born charges found by perturbation theory with r²SCAN.", "The strongest bonds set the cubic forces' share, which says little of a loosely held atom.", "The carriers' medians are weighted by the heat that each mode carries, and that of the free path needn't be the product of the other two. These medians follow whichever modes still carry the heat, so more scattering can raise them.", "Branches are counted from the lowest at each wavevector.", "The phonons' mesh has 405 wavevectors, and a listed mode's share of the heat is that of all its equivalent wavevectors together. The modes nearest Γ also stand for the longer waves that the mesh misses, so their shares, and those of the lowest frequencies, depend on the mesh. The four-phonon rates are sampled at random, so the lifetime and share of a mode that is scattered mostly that way can be far off.", "Tunnelling between branches is in the conductivity, and is left out of the shares of the heat and of the medians.", "Wavevectors q are in the reciprocal axes of the conventional cell.", "The vibrations are calculated without spin–orbit coupling, which can shift them with such heavy atoms.", "The remaining notes are on the crystal's structure and ground state.", "With spin–orbit coupling a gap in r²SCAN is usually too narrow, so it needn't be nearer the real one than the gap without."], "caution": "Some of these results are doubtful; see the notes after them.", "structure": {"cell": {"a": 5.421, "c": 9.769}, "sites": [["Bi", "2b", 0, 0, 0], ["Zr", "2c", "1/3", "2/3", 0.25], ["Ta", "2d", "2/3", "1/3", 0.25], ["O", "12i", 0.0146, 0.3706, 0.639]], "relaxed_in": "r²SCAN", "starting_structure": "a calculated one from the Alexandria database"}, "values": {"conductivity_W_per_m_K": 1.5, "conductivity_by_axis_W_per_m_K": {"a": 1.6, "b": 1.6, "c": 1.4}, "isotopically_pure_conductivity_W_per_m_K": 1.5, "conductivity_in_100_nm_grains_W_per_m_K": 1.5, "conductivity_by_axis_within_one_100_nm_grain_W_per_m_K": {"a": 1.5, "b": 1.5, "c": 1.4}, "frequency_below_which_heat_is_carried_in_100_nm_grains_cm-1": {"50%": 138, "90%": 415}, "percent_of_heat_by_the_lowest_three_branches_in_100_nm_grains": 27, "lattice_thermal_diffusivity_mm2_per_s": 0.64, "isochoric_heat_capacity_MJ_per_m3_K": 2.37, "heat_carriers": {"median_free_path_nm": 1.2, "median_speed_km_per_s": 2.0, "median_lifetime_ps": 0.68, "percent_of_heat_capacity_that_carries_half_the_heat": 9.6}, "frequency_below_which_heat_is_carried_cm-1": {"50%": 131, "90%": 413}, "percent_of_heat_by_frequency_cm-1": {"0 to 50": 26, "50 to 100": 18, "100 to 150": 10, "150 to 200": 8, "200 to 250": 9, "250 to 300": 9, "300 to 350": 5, "350 to 400": 4, "400 to 450": 6, "450 to 500": 3, "over 500": 3}, "percent_of_heat_by_branch": {"1": 11, "2": 8, "3": 11, "4": 3, "5": 4, "6": 3, "7 to 54": 61}, "modes_that_carry_the_most_heat": [{"branch": 3, "at": "q = (1/9, 0, 0)", "equivalent_wavevectors": 6, "frequency_cm-1": 48, "speed_km_per_s": 5.7, "lifetime_ps": 3.0, "percent_of_heat": 5.0}, {"branch": 1, "at": "q = (1/9, 0, 1/5)", "equivalent_wavevectors": 12, "frequency_cm-1": 26, "speed_km_per_s": 2.1, "lifetime_ps": 7.6, "percent_of_heat": 2.9}, {"branch": 2, "at": "q = (1/9, 0, 1/5)", "equivalent_wavevectors": 12, "frequency_cm-1": 28, "speed_km_per_s": 2.4, "lifetime_ps": 5.1, "percent_of_heat": 2.4}, {"branch": 1, "at": "q = (1/9, 0, 2/5)", "equivalent_wavevectors": 12, "frequency_cm-1": 37, "speed_km_per_s": 2.0, "lifetime_ps": 8.1, "percent_of_heat": 2.2}, {"branch": 3, "at": "q = (0, 0, 1/5)", "equivalent_wavevectors": 2, "frequency_cm-1": 30, "speed_km_per_s": 4.3, "lifetime_ps": 7.2, "percent_of_heat": 2.1}, {"branch": 3, "at": "q = (1/9, 0, 1/5)", "equivalent_wavevectors": 12, "frequency_cm-1": 55, "speed_km_per_s": 4.5, "lifetime_ps": 0.98, "percent_of_heat": 1.6}, {"branch": 1, "at": "q = (1/9, 0, 0)", "equivalent_wavevectors": 6, "frequency_cm-1": 18, "speed_km_per_s": 1.7, "lifetime_ps": 11, "percent_of_heat": 1.6}, {"branch": 2, "at": "q = (1/9, 0, 0)", "equivalent_wavevectors": 6, "frequency_cm-1": 25, "speed_km_per_s": 2.6, "lifetime_ps": 4.2, "percent_of_heat": 1.4}], "heat_capacity_weighted_anharmonic_linewidth_percent_of_frequency": 6.3, "cubic_forces_at_classical_thermal_displacements_percent_of_harmonic": 14, "four_phonon_percent_of_heat_carrying_phonons_scattering": 21, "tunnelling_percent_of_conductivity": 40}, "ground_state": {"method": "r²SCAN", "program": "dft", "energy_above_hull_meV_per_atom": 77, "magnetic_order": "none"}, "notes_on_the_results": {"notes": ["The conductivity would be 21% higher without four-phonon scattering, and unchanged in the relaxation-time approximation.", "Our own correction for the longest sound waves, which phono3py's mesh samples poorly, gives 4% of the conductivity.", "The grains' walls are taken to scatter every phonon. The conductivity in grains includes 0.61 W/(m K) of tunnelling, which was calculated again with the walls' scattering added to the modes' widths. The values by axis within one grain include tunnelling.", "Tunnelling isn't calculated again for the mean values without four-phonon scattering and with one isotope of each element, but is held at 0.61 W/(m K).", "By the fitted force constants, the lowest optical mode at Γ is 61 cm⁻¹, moving the atoms mostly perpendicular to c, with 92% of its kinetic energy on Bi; and the lowest mode of the waves that double the cell, at M, is 26 cm⁻¹, with 75% of its kinetic energy on Bi and 15% on Zr. Under 40 cm⁻¹ the fit can be off by tens of cm⁻¹, and can hide a weak instability. A mode can be low because its atoms are heavy, so these shares needn't show which atom is held most loosely.", "At 300 K its phonons are strongly damped. Heat then also shifts their frequencies, which is left out, and can change the value by a third or more.", "A separate calculation of its harmonic spectrum, by frozen waves, found no imaginary mode at its own wavevectors.", "The remaining notes are on the crystal's structure and ground state.", "Without spin–orbit coupling, a wide gap in r²SCAN of an oxide of Bi is typically within about 10% of the measured edge of absorption."]}, "run_times": {"this_property": ["Drawing of randomly displaced supercells: 2 s on 4 vCPUs (Intel Xeon).", "r²SCAN single point, 76 runs: from 8 s (54 atoms, 2×2×2 k-mesh) to 22 s (90 atoms, 6 k-points) on 16 vCPUs (AMD EPYC), summing to 18 min.", "r²SCAN single point, 6 runs (54 atoms, 6 k-points): 21 to 25 s each on 4 vCPUs (AMD EPYC), summing to 2.3 min.", "r²SCAN DFPT permittivity and Born charges with their ground state (18 atoms, 48 k-points, further k-points of its own for the field's response): 20 s on 16 vCPUs (AMD EPYC).", "phono3py and FourPhonon, phonon Boltzmann transport with three-phonon scattering and randomly sampled four-phonon processes, after a fit of force constants to given forces (18 atoms, 405 three-phonon q-points): 3.8 min on 16 vCPUs (AMD EPYC).", "Together these used 6.2 vCPU-hours."]}}